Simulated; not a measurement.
{"formula": "Y2Pd3Ag4", "space_group": "C2/m", "property": "Bader charges", "method": {"name": "r²SCAN, with Bader's analysis of the density", "program": "our DFT code", "known_error": "In our tests on over 100 crystals, our DFT code's and VASP's mean charges of an element differed by 0.01 e in the median, and by about 0.3 e at most, in perchlorates, where our DFT code's match a calculation with all the electrons."}, "notes": ["Sites are numbered by element in the order of the structure's list, and are given only where an element's atoms differ by 0.05 e or more.", "A Bader charge is not an oxidation state: in a salt it's usually smaller, and in an alloy it also counts how the atoms share the space.", "Our own script averages the atoms' charges, and gives any maximum of the density on a bond between two like atoms of a non-metal or metalloid to those atoms.", "Electrons between the atoms, as in an electride, count as an atom's unless the density has a maximum there."], "values": {"mean_charges_e": {"Y": 1.73, "Pd": -0.71, "Ag": -0.33}, "charges_of_unlike_sites_e": {"Pd1": -0.79, "Pd2": -0.67, "Ag1": -0.26, "Ag2": -0.4}, "mean_basin_volumes_Å3": {"Y": 14.2, "Pd": 20.4, "Ag": 19.2}}, "structure": {"cell": {"a": 9.837, "b": 4.191, "c": 8.85, "beta": 114.38}, "sites": [["Y", "4i", 0.3294, 0, 0.7651], ["Pd", "2a", 0, 0, 0], ["Pd", "4i", 0.3418, 0, 0.4448], ["Ag", "4i", 0.0036, 0, 0.3392], ["Ag", "4i", 0.3325, 0, 0.1105]], "relaxed_in": "r²SCAN", "starting_structure": "a calculated one from the Alexandria database"}, "ground_state": {"method": "r²SCAN", "program": "our DFT code", "energy_above_hull_meV_per_atom": 66, "magnetic_order": "none"}, "run_times": {"this_property": ["Our DFT code, r²SCAN single point with Bader charges (9 atoms, 576 k-points): 17 s on 16 vCPUs (AMD EPYC)."]}}